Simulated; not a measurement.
{"formula": "RbInGa2Br8", "space_group": "P-3", "property": "refractive index and optical absorption", "method": {"name": "r²SCAN+rVV10 by independent particles, moved to HSE06's gap, without excitons, local fields, phonons or spin–orbit coupling", "program": "dft", "known_error": "In our tests on 54 crystals with direct gaps over 1.2 eV, it missed the refractive index measured below the gap by 3% on average, while Abbe numbers were about a quarter too high, and absorption near the edge was often only half the measured."}, "notes": ["The onsets share the error of HSE06's gap. In our tests on 31 oxides and halides of Zn, Cd, Ga, In, Ge, Sn or Sb, HSE06's gap was nearly always narrower than the measured one, by 0.55 eV on average.", "The remaining notes are on the crystal's structure and ground state.", "The gap of a halide in r²SCAN+rVV10 is typically 25 to 35% too narrow, by our tests."], "structure": {"cell": {"a": 6.743, "c": 10.759}, "sites": [["Rb", "1a", 0, 0, 0], ["In", "1b", 0, 0, 0.5], ["Ga", "2d", "1/3", "2/3", 0.2194], ["Br", "2d", "1/3", "2/3", 0.0028], ["Br", "6g", -0.0017, 0.3437, 0.2883]], "relaxed_in": "r²SCAN+rVV10", "starting_structure": "a calculated one from the Alexandria database"}, "values": {"refractive_index_at_long_wavelengths": 1.87, "electronic_permittivity": 3.48, "refractive_index_at_589_nm": 1.93, "refractive_index_at_589_nm_by_polarisation": {"across c": 1.91, "along c": 1.96}, "birefringence_at_long_wavelengths": 0.038, "birefringence_at_589_nm": 0.047, "abbe_number": 19, "onset_of_direct_absorption_at_1_per_μm_eV": 3.63, "onset_above_band_gap_eV": 0.03, "onset_of_direct_absorption_at_10_per_μm_eV": 4.0, "direct_absorption_at_589_nm_per_μm": 0, "efficiency_of_an_ideal_solar_cell_0.5_μm_thick_by_direct_absorption_percent": 0.7}, "ground_state": {"method": "r²SCAN+rVV10", "program": "dft", "energy_above_hull_meV_per_atom": 26, "magnetic_order": "none"}, "notes_on_the_results": {"notes": ["Every transition is moved up by 0.55 eV, which makes the least direct gap 3.60 eV, as in HSE06. That is also its band gap.", "The transition across r²SCAN+rVV10's least direct gap, at A, is allowed: its Kane energy 2|p|²/m is 2.42 eV, as a mean over polarisations (0.00 across c and 7.2 along c).", "Some polarisation reaches 1 per μm at 3.60 eV, and at 3.94 eV all of them do, a spread of 0.34 eV. By axis, it is first reached at 3.94 eV across c and 3.60 eV along c.", "Up to 11 eV, the mean ε₂, smoothed by 0.1 eV, has peaks of 1.8 at 4.1 eV, 4.3 at 5.5 eV, 4.7 at 8.3 eV and 4.0 at 10.3 eV."]}, "run_times": {"this_property": ["HSE06 single point with band energies (12 atoms, 18 k-points, bands at 3 k-points): 14 s on 16 vCPUs (Intel Xeon).", "r²SCAN+rVV10 single point with independent-particle optics (12 atoms, 48 k-points, 125 bands, k·p interpolation between the k-points): 51 s on 4 vCPUs (Intel Xeon).", "r²SCAN+rVV10 single point with independent-particle optics (12 atoms, 48 k-points, 1 k-point for the optics, 30 empty bands): 29 s on 4 vCPUs (Intel Xeon).", "Together these used 9.1 vCPU-minutes."]}}